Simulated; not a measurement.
{"formula": "Hf3NbZn8", "space_group": "P3m1", "property": "relaxed structure and formation energy", "method": {"name": "r²SCAN", "program": "dft", "known_error": "On alloys and other crystals with few anions or none in our tests, it missed measured formation enthalpies by 0.05 eV per atom and volumes by 1.5% on average. Its competing phases and elements may have used any of our builds. Put on one zero, their energies agreed within 0.13 meV per atom in nine of ten, but about one magnetic run in fifty ended in another state."}, "notes": ["A learned potential took the relaxation's first steps, and DFT finished it. No distortion of lower symmetry was looked for, except any that an order of spins or orbitals brings, so the crystal may be unstable against one.", "The values with spin–orbit coupling rest on a further run, with no atom moved and the spins started along c. All the others leave it out.", "The hull is built from a list of measured and predicted phases of these elements, in the same method. Most of those were relaxed by a learned potential and then loosely by DFT, which in a few left the potential's cell as it was.", "In our tests the cohesive energies of 22 transition metals missed by 0.4 eV per atom on average, and a compound carries its elements' errors in proportion.", "The states at the Fermi level are averaged over about 0.1 eV.", "A label such as Hf1 counts that element's sites, in the structure's order.", "The formation energy is relative to hcp Hf, bcc Nb and hcp Zn.", "Our list of phases has no other structure of this formula, so none was compared.", "r²SCAN can give a metal moments that are too large, or that the real one lacks, and can choose the wrong order."], "caution": "Some of these results are doubtful; see the notes after them.", "values": {"formation_energy_eV_per_atom": -0.262, "energy_above_hull_meV_per_atom": 12, "cohesive_energy_eV_per_atom": 3.37, "band_gap_eV": 0.0, "states_at_fermi_level_per_eV_per_atom": 0.45, "unenhanced_sommerfeld_coefficient_mJ_per_K2_per_mol_of_atoms": 1.07, "density_g_per_cm3": 10.1, "volume_Å3_per_atom": 15.78, "magnetic_order": "ferromagnetic", "kind_of_order_is_decided_in_this_method": false, "net_moment_μB_per_formula_unit": 3.43, "formation_energy_with_spin_orbit_eV_per_atom": -0.261, "band_gap_with_spin_orbit_eV": 0.0, "states_at_fermi_level_with_spin_orbit_per_eV_per_atom": 0.47, "dimensions_of_bonding": 3, "is_polar": true, "nearest_neighbours_Å": {"Zn–Zn": 2.49, "Hf–Zn": 2.93, "Nb–Zn": 2.97}, "neighbours": {"Hf1": "12 Zn (3 at 2.93, 6 at 3.00 and 3 at 3.01 Å), 1 Hf at 3.07 Å and 3 Nb at 3.15 Å", "Hf2": "12 Zn (6 at 2.99, 3 at 3.01 and 3 at 3.02 Å) and 4 Hf (1 at 3.07 and 3 at 3.19 Å)", "Hf3": "12 Zn (6 at 2.97, 3 at 3.03 and 3 at 3.04 Å), 1 Nb at 2.98 Å and 3 Hf at 3.19 Å", "Nb": "12 Zn (9 at 2.97 and 3 at 3.02 Å) and 4 Hf (1 at 2.98 and 3 at 3.15 Å)", "Zn1": "6 Zn (3 at 2.58 and 3 at 2.59 Å) and 6 Hf (3 at 3.02 and 3 at 3.03 Å) [icosahedron]", "Zn2": "6 Zn (3 at 2.55 and 3 at 2.56 Å), 3 Hf at 3.01 Å and 3 Nb at 3.02 Å [icosahedron]", "Zn3": "6 Zn at 2.49 to 2.66 Å, 1 Nb at 2.97 Å and 5 Hf (2 at 2.99, 2 at 3.00 and 1 at 3.04 Å) [icosahedron]", "Zn4": "6 Zn at 2.50 to 2.65 Å, 4 Hf (1 at 2.93, 2 at 2.97 and 1 at 3.01 Å) and 2 Nb at 2.97 Å [icosahedron]"}, "lowest_mixture_of_other_formulas": [{"formula": "HfZn2", "space_group": "Fd-3m", "share_of_atoms": 0.75, "formation_energy_eV_per_atom": -0.288, "structure_is_from": "the Materials Project"}, {"formula": "NbZn2", "space_group": "P6_3/mmc", "share_of_atoms": 0.25, "formation_energy_eV_per_atom": -0.232, "structure_is_from": "the Materials Project"}], "energy_above_that_mixture_meV_per_atom": 12}, "structure": {"cell": {"a": 5.145, "c": 8.259}, "sites": [["Hf", "1a", 0, 0, 0], ["Hf", "1a", 0, 0, 0.3717], ["Hf", "1b", "1/3", "2/3", 0.511], ["Nb", "1b", "1/3", "2/3", 0.8718], ["Zn", "1c", "2/3", "1/3", 0.4378], ["Zn", "1c", "2/3", "1/3", 0.9378], ["Zn", "3d", 0.4944, 0.5056, 0.1863], ["Zn", "3d", 0.8382, 0.1618, 0.691]], "relaxed_in": "r²SCAN", "before_relaxation": {"source": "a calculated one from the Alexandria database", "space_group": "P3m1", "cell": {"a": 5.193, "c": 8.313}, "sites": [["Hf", "1a", 0, 0, 0], ["Hf", "1a", 0, 0, 0.3743], ["Hf", "1b", "1/3", "2/3", 0.515], ["Nb", "1b", "1/3", "2/3", 0.8745], ["Zn", "1c", "2/3", "1/3", 0.44], ["Zn", "1c", "2/3", "1/3", 0.9392], ["Zn", "3d", 0.4938, 0.5062, 0.1879], ["Zn", "3d", 0.8385, 0.1615, 0.6927]]}}, "notes_on_the_results": {"notes": ["The magnetic order is undecided, since the lowest states are too close to rank with confidence."]}, "run_times": {"relaxation_and_ground_state": ["The learned potential PET-MAD, first guess at the structure, which DFT may not use (12 atoms): 14 s on 4 vCPUs (AMD EPYC).", "r²SCAN single point, 11 runs (12 atoms): from 26 s (75 k-points, spin-polarised) to 78 s (240 k-points, spin-polarised, light settings) on 4 vCPUs (Intel Xeon), summing to 8.3 min.", "r²SCAN single point, 29 runs (spin-polarised): from 14 s (24 atoms, 144 k-points, light settings) to 7.7 min (48 atoms, 144 k-points) on 16 vCPUs, summing to 31 min.", "r²SCAN relaxation, 4 runs (spin-polarised): from 39 s (12 atoms, 243 k-points, 5 steps) to 5.8 min (48 atoms, 54 k-points, 5 steps) on 16 vCPUs, summing to 8.1 min.", "r²SCAN single point with band energies (12 atoms, 576 k-points, bands at 173 k-points, spin-polarised): 67 s on 16 vCPUs (Intel Xeon).", "r²SCAN single point with density of states (12 atoms, 144 k-points, 1,152-point k-mesh for the density of states, spin-polarised): 37 s on 16 vCPUs (Intel Xeon).", "r²SCAN+SOC single point with density of states (12 atoms, 144 k-points, 1,152-point k-mesh for the density of states): 2.2 min on 16 vCPUs (Intel Xeon).", "Together these used 12 vCPU-hours."]}}